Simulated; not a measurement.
{"formula": "SrZrO3", "space_group": "Pnma", "property": "the gap in a hybrid made for molecules, with unscreened exchange at long range", "method": {"name": "a long-range corrected hybrid, starting from the crystal as relaxed in r²SCAN", "program": "dft", "settings": {"hybrid": "CAM-B3LYP"}, "run_in": "CAM-B3LYP", "as_run": ["The DFT code calculated the crystal as relaxed in r²SCAN, with no atom moved, in CAM-B3LYP, which has 19% exact exchange at short range and 65% at long range, with parameters fitted to molecules."], "in_general": "CAM-B3LYP (Yanai et al., 2004) and LC-ωPBE (Vydrov and Scuseria, 2006) lack a crystal's screening. Spin–orbit coupling and zero-point motion are left out. Allowing for those, in our tests CAM-B3LYP's gaps were 1 to 3 eV too wide in semiconductors and main-group oxides, and LC-ωPBE's 4 to 5, reaching 5 and 7 with partly filled d shells. CAM-B3LYP was within about 1 eV in alkali halides and alkaline-earth fluorides. The DFT code gives the levels and the moments. Our own scripts find the band edges, taking levels between the k-mesh's points from a like hybrid of shorter range."}, "notes": ["The DFT code calculated the crystal as relaxed in r²SCAN, with no atom moved, in CAM-B3LYP, which has 19% exact exchange at short range and 65% at long range, with parameters fitted to molecules."], "structure": {"cell": {"a": 5.839, "b": 8.209, "c": 5.794}, "sites": [["Sr", "4c", 0.0303, 0.25, 0.4933], ["Zr", "4a", 0, 0, 0], ["O", "4c", 0.4814, 0.25, 0.5744], ["O", "8d", 0.2147, 0.5393, 0.7145]], "relaxed_in": "r²SCAN", "starting_structure": "a measured one from the Crystallography Open Database"}, "values": {"band_gap_by_CAM-B3LYP_in_eV": 8.56}, "notes_on_the_results": {"notes": ["Band gap (CAM-B3LYP): 8.56 eV, indirect, from the zone-boundary point k = (0.5, 0, 0.5) to Γ. The least direct gap is 8.60 eV, at Γ. r²SCAN's own gap is 4.29 eV, from a point near k = (0, 0.08, 0.12) to Γ, and its least direct gap is 4.31 eV. Here k is in the reciprocal axes of the conventional cell."]}, "run_times": {"this_calculation": ["CAM-B3LYP single point (20 atoms, 24 k-points): 28 s on 16 vCPUs (AMD EPYC).", "The DFT code, double-range-separated hybrid single point with band energies (20 atoms, 24 k-points, bands at 7 k-points): 76 s on 16 vCPUs (AMD EPYC).", "Together these used 28 vCPU-minutes."]}}